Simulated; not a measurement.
{"reaction": "Ge(OMe)2 → GeH(OMe) + HCHO", "what": "β-Hydride elimination from OMe in dimethoxogermanium, in the gas", "ligands": {"OMe": "methoxo"}, "about": "Each species is calculated as one uncharged molecule in vacuum, in its lowest form found, whatever its form in a real solid, liquid or vapour. Molecules are chosen to fill series, and some have never been made.", "series": ["β-Hydride elimination from OMe in M(OMe)2, in the gas", "β-Hydride elimination from X in GeX2, in the gas"], "method": {"program": "The DFT code, in Gaussian basis sets, with all electrons and scalar relativity (X2C).", "structures": "Shapes, conformers and spins were searched with the learned potential OrbMol-v2. The lowest few of each spin were then relaxed in PBE0-D3(BJ), which also gave the harmonic vibrations. That used x2c-TZVPPall on C and H, and the energies' basis on other atoms.", "energies": "Single points on those structures, each with a search for lower electronic states, in x2c-TZVPPall (quadruple zeta from K on) with added diffuse functions, and with no counterpoise correction. Open shells are unrestricted, and so is a singlet where that lowers it. Each species has the spin that is lowest in ωB97M-V, which is the main method. ωB97M(2) is a double hybrid.", "CCSD(T)": "On restricted Hartree–Fock orbitals, in x2c-TZVPPall, plus MP2's change on going to x2c-QZVPPall with added diffuse functions. Hf to Hg instead have cc-pwCVTZ-PP and cc-pwCVQZ-PP, with core potentials. The valence is correlated, with any shells just under it, and the rest is frozen. It isn't extrapolated to a complete basis.", "thermal_terms": "An ideal gas at 1 bar, of rigid rotors with PBE0-D3(BJ)'s unscaled harmonic vibrations. The entropy of modes under about 100 cm⁻¹ is damped by Grimme's formula. Only one conformer counts, so entropies and free energies of floppy molecules are rough. All the methods share these terms, and the spin–orbit shift.", "charges_and_bond_orders": "Intrinsic charges and spin populations come from the DFT code's own form of intrinsic atomic orbitals, and bond orders are Wiberg–Mayer indices in similar orbitals.", "spin_orbit_coupling": "Only degenerate radicals' first-order lowering is counted, from their PBE0 orbitals, or for a free atom from the DFT code's built-in PBE atom."}, "check_against_measurements": "This kind of step is unchecked, as the check had no such case. On 16 measured enthalpies of reductive elimination (of H2, CH4, SiH4 or a halogen, mostly from groups 13 and 14), ωB97M-V is off by a mean of 11 kJ/mol (3.7%), and passes the marks that were set beforehand.", "check_of_the_search": "Of 139 random reactions that were searched again, with 2.5 times the effort and other random starts, 0 of 263 species and 2 of 32 saddles came out over 4 kJ/mol lower. The largest fall in a barrier was 41 kJ/mol (13%). The reaction enthalpies moved by a mean of 0.1 kJ/mol (0.04%). That leaves out 1 whose repeat hadn't ended.", "products_less_reactants": {"enthalpy_at_298_K_kJ_per_mol": {"ωB97M-V": 191.2, "PBE0-D3(BJ)": 198.5, "r²SCAN-D4": 202.2, "ωB97M(2)": 193.8, "CCSD(T)": 189.0}, "agreement": "The 5 values agree on its sign. They span 13 kJ/mol, or 7% of ωB97M-V's.", "its_parts_kJ_per_mol": {"ωB97M-V electronic energy": 212.4, "spin–orbit shift": 0.0, "PBE0-D3(BJ) zero-point energy": -23.1, "heating to 298 K": 1.9}, "PBE0-D3(BJ)_entropy_at_298_K_J_per_mol_K": 147, "ωB97M-V_Gibbs_energy_at_1_bar_kJ_per_mol": {"298 K": 147, "500 K": 116, "700 K": 85}, "D3(BJ)_dispersion's_part_of_PBE0's_value_kJ_per_mol": 5.7}, "barrier": {"path": "One step, in the reactant's spin, in which a hydrogen moves from the ligand's β carbon to the centre, through a four-membered ring. No other mechanism was searched, and one may be faster.", "search": "It's the lowest found in 24 tries with the learned potential OrbMol-v2, refined in PBE0-D3(BJ). It was followed downhill to both sides in PBE0-D3(BJ) too.", "check_against_measurements": "This reaction counts as unchecked, as the check had too few cases like it. A check on 9 measured activation energies (of β-hydride elimination from alkyls of B, Al and Ga, and of the decay of SiH4, Si2H6 and GeH4) missed its marks, as only 5 gave a saddle in PBE0. With ωB97M-V added for such saddles, 9 of the same cases give one, and ωB97M-V is off by a mean of 10 kJ/mol (6.3%), and most on Si2H6, whose saddle lies under its products. Its changes between like molecules are 83% off, and too few are clear for a verdict.", "notes": ["In enthalpy the saddle lies below the separate products, so parting those takes more than this barrier."], "from_the_separate_reactants_to_the_saddle_without_tunnelling": {"enthalpy_at_298_K_kJ_per_mol": {"ωB97M-V": 168.7, "PBE0-D3(BJ)": 170.7, "r²SCAN-D4": 167.6, "ωB97M(2)": 172.4, "CCSD(T)": 169.9}, "agreement": "The 5 values agree on its sign. They span 5 kJ/mol, or 3% of ωB97M-V's.", "its_parts_kJ_per_mol": {"ωB97M-V electronic energy": 185.5, "spin–orbit shift": 0.0, "PBE0-D3(BJ) zero-point energy": -16.1, "heating to 298 K": -0.7}, "PBE0-D3(BJ)_entropy_at_298_K_J_per_mol_K": 0, "ωB97M-V_Gibbs_energy_at_1_bar_kJ_per_mol": {"298 K": 169, "500 K": 168, "700 K": 168}, "D3(BJ)_dispersion's_part_of_PBE0's_value_kJ_per_mol": -1.0}, "saddle_in_PBE0-D3(BJ)": {"imaginary_wavenumber_cm⁻¹": 166, "breaking": [{"bond": "C–H", "length_Å": 2.439, "order": 0.03}, {"bond": "Ge–O", "length_Å": 2.301, "order": 0.27}], "forming": [{"bond": "Ge–H", "length_Å": 1.615, "order": 0.9}], "moving_hydrogen's_intrinsic_charge_e": -0.15, "centre's_intrinsic_charge_e": 0.54, "atoms_Å": "Ge 0.000 0.000 0.000; C 0.835 2.258 -1.394; O -0.244 1.705 -1.526; H 0.889 3.348 -1.255; H 1.032 1.025 0.702; H 1.777 1.695 -1.450; C 0.978 -1.776 -1.890; O 1.312 -0.781 -0.954; H -0.052 -2.139 -1.772; H 1.084 -1.394 -2.910; H 1.653 -2.628 -1.772"}}, "rates": {"method": "Transition-state theory for this one path, with no tunnelling or recrossing. It's capped where the step or its reverse would outrun the collisions of hard spheres 5 Å across. It's the forward rate alone, in the high-pressure limit, so a small molecule at a reactor's pressure can be far slower, and a surface far faster. The rates aren't checked against measurements, and an error of 10 kJ/mol changes one 8-fold at 300 °C. The methods share their entropies, whose error can be tenfold too, and isn't in the spread.", "200 °C": {"log10_of_the_rate_per_s": {"ωB97M-V": -5.6, "PBE0-D3(BJ)": -5.8, "r²SCAN-D4": -5.5, "ωB97M(2)": -6.0, "CCSD(T)": -5.7}, "spread_across_methods_in_powers_of_ten": 0.5, "in_ωB97M-V": {"set_by": "the saddle", "ΔH_kJ_per_mol": 169, "log10_of_the_prefactor_of_exp(−ΔH/RT)_per_s": 13.0}}, "300 °C": {"log10_of_the_rate_per_s": {"ωB97M-V": -2.3, "PBE0-D3(BJ)": -2.4, "r²SCAN-D4": -2.2, "ωB97M(2)": -2.6, "CCSD(T)": -2.4}, "spread_across_methods_in_powers_of_ten": 0.4, "in_ωB97M-V": {"set_by": "the saddle", "ΔH_kJ_per_mol": 169, "log10_of_the_prefactor_of_exp(−ΔH/RT)_per_s": 13.1}}, "400 °C": {"log10_of_the_rate_per_s": {"ωB97M-V": 0.1, "PBE0-D3(BJ)": 0.0, "r²SCAN-D4": 0.2, "ωB97M(2)": -0.2, "CCSD(T)": 0.0}, "spread_across_methods_in_powers_of_ten": 0.4, "in_ωB97M-V": {"set_by": "the saddle", "ΔH_kJ_per_mol": 168, "log10_of_the_prefactor_of_exp(−ΔH/RT)_per_s": 13.2}}}, "species": [{"species": "Ge(OMe)2", "name": "dimethoxogermanium", "formula": "C2H6GeO2", "spin": "singlet", "spins_tried": ["singlet", "triplet"], "starts_relaxed": {"by the learned potential": 38, "by DFT, until clearly higher": 3}, "in_PBE0-D3(BJ)": {"bonds_to_the_centre": [{"ligand": "OMe", "count": 1, "distances_Å": {"Ge–O": 1.793}, "bond_order": 0.89, "relaxed_force_constant_N_per_m": 334, "ligand's_intrinsic_charge_e": -0.43}, {"ligand": "OMe", "count": 1, "distances_Å": {"Ge–O": 1.767}, "bond_order": 0.97, "relaxed_force_constant_N_per_m": 370, "ligand's_intrinsic_charge_e": -0.4}], "angles_degrees": {"O–Ge–O": [98]}, "centre's_charge_e": {"intrinsic": 0.82, "Bader": 1.27}, "dipole_moment_D": 1.34, "highest_filled_level_eV": -7.5, "orbital_gap_eV": 5.97, "zero_point_energy_kJ_per_mol": 219.2, "entropy_at_298_K_J_per_mol_K": 364, "strongest_harmonic_infrared_bands_[cm⁻¹,km/mol]": [[592, 146], [1103, 322], [1118, 123], [2993, 86], [3030, 77]], "atoms_Å": "Ge 0.000 0.000 0.000; C 1.408 2.224 -0.931; O 1.161 0.846 -1.073; H 0.822 2.681 -0.122; H 2.467 2.390 -0.715; H 1.162 2.743 -1.861; C 0.976 -2.041 -1.756; O 0.158 -1.621 -0.685; H 0.351 -2.512 -2.519; H 1.525 -1.212 -2.206; H 1.691 -2.785 -1.393"}}, {"species": "GeH(OMe)", "name": "hydrido(methoxo)germanium", "formula": "CH4GeO", "spin": "singlet", "spins_tried": ["singlet", "triplet"], "starts_relaxed": {"by the learned potential": 38, "by DFT, until clearly higher": 7}, "in_PBE0-D3(BJ)": {"bonds_to_the_centre": [{"ligand": "H", "count": 1, "distances_Å": {"Ge–H": 1.616}, "bond_order": 0.94, "relaxed_force_constant_N_per_m": 188, "ligand's_intrinsic_charge_e": -0.16}, {"ligand": "OMe", "count": 1, "distances_Å": {"Ge–O": 1.771}, "bond_order": 1.03, "relaxed_force_constant_N_per_m": 378, "ligand's_intrinsic_charge_e": -0.36}], "angles_degrees": {"H–Ge–O": [95]}, "centre's_charge_e": {"intrinsic": 0.52, "Bader": 1.05}, "dipole_moment_D": 0.87, "highest_filled_level_eV": -6.93, "orbital_gap_eV": 4.72, "zero_point_energy_kJ_per_mol": 126.0, "entropy_at_298_K_J_per_mol_K": 293, "strongest_harmonic_infrared_bands_[cm⁻¹,km/mol]": [[608, 84], [794, 47], [1118, 186], [1797, 424], [3012, 62]], "atoms_Å": "Ge 0.000 0.000 0.000; H 1.238 -0.248 1.008; C 2.396 0.715 -1.379; O 0.996 0.575 -1.346; H 2.804 0.102 -2.187; H 2.652 1.759 -1.579; H 2.855 0.409 -0.433"}}, {"species": "HCHO", "name": "formaldehyde", "formula": "CH2O", "smiles": "C=O", "spin": "singlet"}], "run_times": ["search over shapes, conformers and spins, with the learned potential OrbMol-v2, 3 runs (4 to 11 atoms): 12 to 52 s each on 4 vCPUs (AMD EPYC, Intel Xeon).", "PBE0-D3(BJ) relaxations and vibrations, in the DFT code, 3 runs (4 to 11 atoms): 8 to 146 s each on 4 vCPUs (AMD EPYC).", "single points in four functionals, with PBE0's charges and bond orders, in the DFT code, 4 runs (4 to 11 atoms): 11 to 86 s each on 4 vCPUs (AMD EPYC).", "CCSD(T) in a triple-zeta basis, and MP2 in a quadruple-zeta one, in the DFT code, 2 runs (11 atoms): 29 to 46 s each on 16 vCPUs (AMD EPYC).", "CCSD(T) in a triple-zeta basis, and MP2 in a quadruple-zeta one, in the DFT code (7 atoms): 19 s on 8 vCPUs (AMD EPYC).", "CCSD(T) in a triple-zeta basis, and MP2 in a quadruple-zeta one, in the DFT code (4 atoms): 4 s on 4 vCPUs (AMD EPYC).", "search for the saddle point, with the learned potential OrbMol-v2 (11 atoms): 169 s on 4 vCPUs (AMD EPYC).", "PBE0-D3(BJ) saddle search and vibrations, in the DFT code (11 atoms): 343 s on 4 vCPUs (AMD EPYC)."]}